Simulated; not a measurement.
{"defect": "Si in place of Hf", "place": "1.0 Å into the amorphous HfO₂ from interface 1, amorphous InGaZn₄O₇ under amorphous HfO₂", "stack": "amorphous HfO₂ on amorphous InGaZn₄O₇", "series": ["Si on the Hf site of amorphous HfO₂ in a stack of amorphous HfO₂ on amorphous InGaZn₄O₇, by its depth at interface 1, amorphous InGaZn₄O₇ under amorphous HfO₂"], "model": "The clean cell has 263 atoms and is 11.0 × 11.0 Å in the plane. It repeats 14 Å of amorphous InGaZn₄O₇ and 12 Å of amorphous HfO₂, with no vacuum. The periodic stack has 14 Å of amorphous InGaZn₄O₇ and 12 Å of amorphous HfO₂, with two abrupt interfaces and no hydrogen. Both glasses were melted and quenched together, with walls to keep their cations from mixing, on the learned potential NEP89, and then annealed on the learned potential PET-MAD, while a restraint kept the layers from polarising along the normal. This one was chosen from 10 that r²SCAN relaxed, by their energies, gaps, built-in fields and odd coordinations. r²SCAN aged it by keeping whichever of 560 local disturbances lowered it, and relaxed its atoms and its period at a fixed area. It is one model of many possible local structures.", "method": "Plane-wave PAW DFT in our DFT code, with waves that fade out about a cutoff of 510 eV and end at 561, the one k-point (¼, ¼, ¼) and 0.01 eV of Gaussian smearing. The meta-GGA r²SCAN and the screened hybrid HSE06 each relaxed all the atoms, at a fixed lattice. The learned potential PET-MAD, which knows no charge, relaxed 82 starts near this site and proposed 29 forms. Rough neutral single points, and then the relaxed states' orbitals, suggested which charges could be stable with the Fermi level between about 0.0 and 4.1 eV on HSE06's scale below. No charge past ±4 was tried, nor past ±2 in a cell that differs from the clean one only by an O atom or an added H. r²SCAN relaxed the likeliest forms, and some that were built by rule, with the charge +2, +1, 0 or −1. In each charge that it held, it also relaxed any new form among the lowest two that another learned potential found from those forms and 32 or more distortions. That search had two rounds, whose starts and forms are counted together, repeats included. The second had more and other distortions, and handed up to twice as many forms to r²SCAN. HSE06 relaxed the lowest of them and further starts, with the charge 0 or −1. Each charge's lowest state was then solved again, in every functional, with a free spin and a search for lower electronic states. A charge counts only if it stays at the defect. Its periodic images are removed by this study's own solution of Komsa and Pasquarello's model, with a Gaussian charge and a fitted dipole between layers of calculated permittivity, lined up at the far atoms. As a check, HSE06 relaxed each state again in a cell of twice the area, without that search. A layer's band edges are calculated apart, in the same functional on a k-mesh, and lined up by the potential at its inner atoms. They are the bulk material's, and lack a thin layer's confinement, though a monolayer's are those of the lone sheet. A crystal's have r²SCAN's shift from spin–orbit coupling, which nothing else has, and a glass's lie in the tails of its bands. No energy has vibrations or temperature.", "known_errors": "Against 10 measured levels of dangling bonds at Si and SiC under SiO₂, HSE06 was 0.58 eV off on average (28% of the gap). That failed our check, as it did no better between like cases than predicting no change. On Si its +1/0 levels were on average 0.31 eV too low (28%), and its 0/−1 levels 0.13 eV too high (12%). On SiC those of a C adatom over a second-layer C, which may not be the measured centre, were 2.01 eV too high (62%). Against 46 measured levels of main-group defects in bulk crystals, placed in the middle of such stacks' channels, HSE06 gave a value for 43, and was 0.13 eV off on average (7% of the gap). That missed our marks, but beat predicting no change between like cases. Against 24 measured levels of transition metals placed likewise, HSE06 was 0.18 eV off on average (13% of the gap). That passed our check. Against 9 measured levels in insulators, which are less surely assigned, HSE06 gave a value for 7, and was 0.54 eV off on average (8% of the insulator's calculated gap), mostly too low. That missed our marks, but beat predicting no change between like cases. Against 36 measured valence offsets at insulators, HSE06 was 0.73 eV off on average (36% of their size), mostly too low. That missed our marks, but beat predicting no change between like cases. HSE06's isotropic hyperfine couplings were a median of 22% from 9 measured ones. That missed our marks, but beat predicting no change between like cases. A 4×4 k-mesh moved r²SCAN's formation energies of seven defects by up to 0.03 eV (about 1%) in a stack on Si that is 12 Å wide, and a Si vacancy's by 0.18 eV (about 5%) in one of 11 Å. The search for forms had one round unless the method says two, and it can miss a lower one, above all in a glass. After one round, a harder search put some charge over 0.1 eV lower in r²SCAN in 18 of 70 random defects, by 0.55 eV on average (19% of those formation energies) and up to 1.3. After two, a third round did so in 8 of 50 others, by 0.47 eV on average (23% of those formation energies) and up to 1.0. A state with fewer than two unpaired electrons had our DFT code's light search for lower electronic states, and its standard one lowered none of 180 such states. In 139 defects, VASP's r²SCAN levels on the same structures differed by 0.02 eV on average (0.8% of the first layer's HSE06 gap).", "notes": ["In HSE06's charge 0 the stack has rebonded well beyond the defect, and an atom over 5 Å away has moved by over 1 Å. Its energy and levels include that rearrangement.", "None of the other charges that were tried gave HSE06 a deep level in that range. This cell can't show a shallow level.", "The defect may have further levels in its own layer's wider gap, since a charge whose orbital lies in the bands of amorphous InGaZn₄O₇ can't be kept on it here.", "In HSE06 the valence band of amorphous HfO₂ reaches into the gap of amorphous InGaZn₄O₇, to 0.27 eV, so a level or a Fermi level under that lies in that band."], "conventions": "Edges, levels and orbitals count from each functional's own valence edge of amorphous InGaZn₄O₇, where that layer comes nearest to the defect. A formation energy has the Fermi level there, and exchanges atoms with Si and hcp Hf. A solid element has its r²SCAN structure, a dense k-mesh, and no spin unless it's Cr, Mn, Fe, Co or Ni. A hybrid's energy for a metal is a doubtful zero, as the program often warned there of an unstable state, and its search lowered Co and Ni by 0.1 to 0.3 eV an atom. Atoms keep their numbers in the clean stack. The near atoms' places count from the defect's centre, with z across the layers. Each is at its periodic image nearest that, so a bond may cross the cell's edge. An IAO charge is an atom's charge in our DFT code's intrinsic atomic orbitals.", "the_site_in_the_clean_stack_in_HSE06": {"atoms": [{"atom": "Hf169", "bonds_angstrom": ["O 2.042", "O 2.096", "O 2.109", "O 2.179", "O 2.242", "O 2.256", "O 2.259"], "iao_charge": 1.57}]}, "band_edges_eV": {"HSE06": {"amorphous InGaZn₄O₇": {"valence": 0.0, "conduction": 2.47}, "amorphous HfO₂": {"valence": 0.27, "conduction": 5.82}}, "HISS": {"amorphous InGaZn₄O₇": {"valence": 0.0, "conduction": 3.4}, "amorphous HfO₂": {"valence": 0.31, "conduction": 6.67}}, "TASK": {"amorphous InGaZn₄O₇": {"valence": 0.0, "conduction": 2.25}, "amorphous HfO₂": {"valence": 0.09, "conduction": 5.4}}, "r²SCAN": {"amorphous InGaZn₄O₇": {"valence": 0.0, "conduction": 1.32}, "amorphous HfO₂": {"valence": 0.13, "conduction": 4.57}}}, "lowest held charges as the Fermi level rises through the gap of amorphous InGaZn₄O₇": {"HSE06": ["0"], "HISS": ["0"], "TASK": ["0"], "r²SCAN": ["0"]}, "charge_states": [{"charge": "0", "formation_energy_eV": {"HSE06": 2.19, "HISS": 2.23, "r²SCAN": 2.52}, "in_HSE06": {"net_spin_moment_mu_B": 0, "atoms": [{"atom": "Si264", "bonds_angstrom": {"O91": 1.625, "O185": 1.626, "O256": 1.638, "O225": 1.652}, "bond_angles_degrees": [104.4, 105.5, 108.6, 111.4, 112.1, 114.9], "iao_charge": 1.71}, {"atom": "Zn32", "bonds_angstrom": {"O117": 1.897, "O190": 2.001, "O81": 2.01, "O92": 2.018}, "bond_angles_degrees": [80.2, 89.7, 101.5, 108.3, 120.8, 130.9], "iao_charge": 1.51, "iao_charge_in_the_clean_stack": 1.52}, {"atom": "O241", "bonds_angstrom": {"Ga9": 1.87, "Zn29": 2.005, "Hf167": 2.066}, "bond_angles_degrees": [92.1, 120.9, 139.5], "iao_charge": -0.95, "iao_charge_in_the_clean_stack": -0.92}, {"atom": "Zn46", "bonds_angstrom": {"O116": 1.917, "O201": 1.975, "O225": 2.002, "O245": 2.043}, "bond_angles_degrees": [88.8, 96.1, 96.2, 105.9, 116.7, 152.3], "iao_charge": 1.5, "iao_charge_in_the_clean_stack": 1.49}, {"atom": "O91", "bonds_angstrom": {"Si264": 1.625, "Ga9": 1.986, "Zn34": 2.049}, "bond_angles_degrees": [100.5, 117.9, 137.0], "iao_charge": -0.99, "iao_charge_in_the_clean_stack": -1.05}, {"atom": "Zn50", "bonds_angstrom": {"O217": 1.961, "O240": 1.965, "O127": 1.99, "O98": 2.004}, "bond_angles_degrees": [79.8, 82.1, 104.6, 112.1, 129.9, 143.5], "iao_charge": 1.51, "iao_charge_in_the_clean_stack": 1.49}, {"atom": "O104", "bonds_angstrom": {"Ga6": 1.859, "Zn35": 1.962, "Zn62": 2.002, "Zn31": 2.159}, "bond_angles_degrees": [84.6, 91.9, 94.9, 107.4, 125.0, 127.6], "iao_charge": -1.2, "iao_charge_in_the_clean_stack": -1.18}, {"atom": "Zn59", "bonds_angstrom": {"O122": 1.97, "O132": 1.989, "O140": 2.008, "O124": 2.01}, "bond_angles_degrees": [88.5, 95.0, 102.9, 110.7, 131.4, 133.6], "iao_charge": 1.5, "iao_charge_in_the_clean_stack": 1.5}], "new_bonds_angstrom": {"Ga3–O67": 2.11, "Ga6–O217": 2.1, "Zn29–O241": 2.0, "Zn31–O104": 2.16, "Zn34–O83": 2.17, "Zn46–O245": 2.04, "Zn50–O217": 1.96, "Zn59–O122": 1.97, "O82–Hf152": 2.43, "O91–Si264": 1.62, "O94–Hf153": 2.8, "Hf154–O250": 2.27, "Hf171–O202": 2.41, "O185–Si264": 1.63, "O225–Si264": 1.65, "O256–Si264": 1.64}, "broken_bonds_angstrom": {"Zn32–O241": 3.41, "Zn46–O91": 3.27, "Zn50–O104": 2.59, "Zn59–O83": 2.7, "O80–Hf176": 2.88, "O119–Hf171": 3.22, "Hf150–O245": 2.99, "Hf154–O185": 3.37, "Hf164–O233": 3.27, "Hf168–O218": 3.14}, "largest_move_of_a_host_atom_angstrom": {"within 5 Å": 1.85, "beyond": 1.0}, "included_correction_for_periodic_images_eV": -0.08, "near_atoms_angstrom": {"Si264": [0.0, 0.0, 0.0], "O91": [-0.32, 0.18, -1.58], "O185": [-1.09, 0.67, 1.0], "O256": [1.4, 0.78, 0.34], "O225": [0.14, -1.63, 0.24], "O78": [2.35, -1.16, -1.53], "Zn34": [1.11, -0.42, -2.92], "Zn46": [-0.63, -3.02, -0.98], "O234": [-2.11, -1.74, 1.88], "O241": [-2.95, -0.65, -1.43], "Ga9": [-1.93, 0.19, -2.75], "Hf162": [2.04, 2.7, 0.08], "Hf145": [2.21, -2.57, -0.11], "Hf176": [-2.31, 0.15, 2.48], "O71": [2.7, -1.76, 1.72], "O217": [1.06, 3.17, -1.67], "Zn26": [3.6, 0.25, -1.12], "O92": [-2.26, 2.02, -2.53], "Zn32": [-2.97, 2.69, -0.77], "O201": [1.1, -3.75, -1.59], "O127": [3.43, 2.14, -1.42], "O245": [-1.61, -4.06, 0.48], "O240": [1.96, 1.01, -3.94], "Hf167": [-4.52, -0.24, -0.16], "O81": [-2.19, 3.98, 0.56], "Zn29": [-3.51, -2.57, -1.62], "O116": [-1.94, -3.63, -2.24], "Zn50": [2.4, 2.7, -3.03], "O117": [-4.65, 1.88, -0.46], "O122": [-3.32, -0.3, -4.1], "Zn31": [1.39, -3.7, -3.6], "Ga6": [1.18, 5.26, -1.56], "O190": [-3.48, 4.23, -1.95], "Zn59": [-2.72, 0.49, -5.8], "O104": [1.94, 5.24, -3.26], "O98": [3.03, 3.12, -4.88], "Zn62": [1.12, 4.56, -4.95], "O140": [-0.96, 0.51, -6.77], "O132": [-2.93, 2.47, -5.78], "Zn35": [3.76, -5.15, -3.68], "O124": [-3.74, -0.95, -6.77]}}, "change of HSE06's formation energy in a cell of twice the area, eV": 0.1, "higher_forms_without_the_electronic_search": {"r²SCAN": [{"eV_higher": 0.32, "net_spin_moment_mu_B": 0, "new_bonds_angstrom": {"In15–O98": 2.4, "In21–O127": 2.36, "Zn24–O230": 2.2, "Zn25–O140": 2.26, "Zn26–O136": 2.23, "Zn29–O241": 2.1, "Zn37–O190": 2.26, "Zn47–O118": 2.29, "Zn50–O217": 1.92, "Zn59–O122": 2.23, "O80–Hf167": 2.31, "O94–Hf153": 2.51, "O131–Hf175": 2.25, "O133–Hf144": 2.33, "Hf154–O250": 2.36, "Hf162–O185": 2.12, "Hf167–O234": 2.21, "Hf179–O198": 2.53, "Hf181–O199": 2.16, "O225–Si264": 1.63, "O234–Si264": 1.66, "O241–Si264": 1.63, "O256–Si264": 1.6}, "broken_bonds_angstrom": {"Ga9–O241": 2.58, "In15–O140": 3.6, "In21–O123": 3.46, "Zn25–O87": 2.71, "Zn32–O241": 3.13, "Zn36–O190": 2.64, "Zn37–O117": 3.15, "Zn47–O67": 2.57, "Zn50–O98": 2.35, "O70–Hf153": 2.86, "O80–Hf176": 3.52, "O119–Hf171": 3.16, "O127–Hf162": 4.15, "O131–Hf162": 4.07, "O136–Hf182": 3.82, "Hf144–O200": 3.14, "Hf145–O225": 3.25, "Hf150–O234": 3.31, "Hf161–O256": 4.89, "Hf167–O199": 2.91, "Hf168–O218": 3.12, "Hf170–O234": 3.34}}, {"eV_higher": 0.61, "net_spin_moment_mu_B": 0, "new_bonds_angstrom": {"Ga6–O217": 1.97, "Zn31–O104": 2.07, "Zn34–O256": 2.27, "Zn50–O217": 1.94, "O82–Hf176": 2.21, "O115–Hf177": 2.76, "O131–Hf145": 2.48, "O131–Hf175": 2.28, "Hf162–O185": 2.39, "Hf172–O250": 2.2, "O185–Si264": 1.68, "O225–Si264": 1.66, "O241–Si264": 1.65, "O256–Si264": 1.67}, "broken_bonds_angstrom": {"Ga9–O241": 2.75, "Zn50–O104": 2.89, "O70–Hf153": 3.0, "O131–Hf162": 3.66, "Hf145–O225": 2.9, "Hf161–O256": 4.61, "Hf172–O251": 3.33, "Hf176–O185": 3.69}}, {"eV_higher": 0.71, "net_spin_moment_mu_B": 0, "new_bonds_angstrom": {"Zn29–O241": 1.97, "Zn34–O83": 2.19, "Zn46–O245": 2.22, "Zn59–O122": 1.98, "O82–Hf152": 2.41, "O91–Si264": 1.74, "Hf154–O250": 2.31, "Hf171–O202": 2.48, "O185–Si264": 1.65, "O217–Si264": 1.89, "O225–Si264": 1.79, "O256–Si264": 1.71}, "broken_bonds_angstrom": {"Zn32–O241": 3.51, "Zn59–O83": 2.67, "O80–Hf176": 2.93, "O119–Hf171": 3.15, "Hf150–O245": 3.1, "Hf154–O185": 3.43, "Hf164–O233": 3.16, "Hf168–O218": 3.11}}, {"eV_higher": 0.76, "net_spin_moment_mu_B": 0, "new_bonds_angstrom": {"Ga6–O217": 1.83, "Zn31–O104": 1.99, "Zn34–O256": 2.11, "Zn50–O217": 1.98, "Zn53–O256": 1.96, "O77–Hf182": 2.67, "O82–Hf176": 2.13, "O115–Hf177": 2.71, "O131–Hf145": 2.24, "O131–Hf175": 2.1, "Hf172–O250": 2.26, "O185–Si264": 1.65, "O225–Si264": 1.65, "O234–Si264": 1.66, "O241–Si264": 1.64}, "broken_bonds_angstrom": {"Ga6–O131": 2.82, "Ga9–O241": 2.87, "Zn34–O101": 2.63, "Zn50–O104": 2.95, "Zn53–O217": 3.05, "O70–Hf153": 3.03, "O131–Hf162": 3.79, "Hf145–O225": 2.98, "Hf150–O234": 3.13, "Hf161–O256": 5.04, "Hf172–O251": 3.27, "Hf176–O185": 3.67, "Hf182–O192": 2.88}}, {"eV_higher": 0.83, "net_spin_moment_mu_B": 0, "new_bonds_angstrom": {"Ga6–O217": 2.03, "Zn31–O104": 2.06, "Zn50–O217": 1.92, "O82–Hf176": 2.37, "O131–Hf175": 2.33, "O185–Si264": 1.66, "O225–Si264": 1.68, "O241–Si264": 1.67, "O256–Si264": 1.66}, "broken_bonds_angstrom": {"Ga9–O241": 2.59, "Zn32–O241": 2.42, "Zn50–O104": 2.85, "O131–Hf162": 3.16, "Hf161–O256": 4.24, "Hf172–O251": 2.86}}, {"eV_higher": 1.02, "net_spin_moment_mu_B": 0, "new_bonds_angstrom": {"Zn29–O241": 1.95, "Zn46–O245": 2.14, "Zn59–O122": 2.09, "O82–Hf152": 2.4, "Hf154–O250": 2.39, "Hf171–O202": 2.46, "O185–Si264": 1.62, "O217–Si264": 1.7, "O225–Si264": 1.64, "O256–Si264": 1.64}, "broken_bonds_angstrom": {"Zn29–O191": 2.4, "Zn32–O241": 3.52, "O119–Hf171": 3.19, "Hf150–O245": 3.28, "Hf154–O185": 3.16, "Hf164–O233": 3.25, "Hf168–O218": 3.19}}, {"eV_higher": 1.08, "net_spin_moment_mu_B": 0, "new_bonds_angstrom": {"Zn29–O241": 2.0, "Zn59–O122": 2.1, "O82–Hf152": 2.48, "O94–Hf153": 2.52, "O133–Hf144": 2.39, "Hf154–O250": 2.64, "Hf171–O202": 2.41, "Hf179–O198": 2.75, "O185–Si264": 1.62, "O217–Si264": 1.7, "O225–Si264": 1.65, "O256–Si264": 1.64}, "broken_bonds_angstrom": {"Zn32–O241": 3.39, "O70–Hf153": 2.86, "O119–Hf171": 3.24, "Hf144–O200": 3.08, "Hf154–O185": 3.04, "Hf164–O233": 3.2, "Hf168–O218": 3.15, "Hf170–O225": 2.98}}, {"eV_higher": 1.54, "net_spin_moment_mu_B": 0, "new_bonds_angstrom": {"Zn46–O245": 2.17, "O91–Si264": 1.76, "Hf154–O250": 2.32, "Hf158–O210": 2.39, "O185–Si264": 1.64, "O217–Si264": 1.9, "O225–Si264": 1.8, "O256–Si264": 1.7}, "broken_bonds_angstrom": {"Zn32–O92": 2.57, "Zn37–O210": 3.11, "Zn46–O91": 2.36, "O80–Hf176": 3.16, "Hf150–O196": 2.86, "Hf154–O185": 3.4}}]}}], "to_add_to_HSE06's_formation_energies_eV": {"with Hf from amorphous HfO₂ that is in equilibrium with the element O": -10.39}, "charges_tried_and_not_held": {"HSE06": {"−1": "an electron lay in the stack's own empty states, wholly or in part"}, "r²SCAN": {"+2": "a hole lay in the stack's own filled states, wholly or in part", "−1": "an electron lay in the stack's own empty states, wholly or in part"}}, "agreement_of_the_functionals": {"formation_energies_of_one_sign": "1 of 1"}, "run_times": ["r²SCAN relaxation in our DFT code (263 atoms): 108 s on 16 vCPUs (AMD EPYC).", "search of the defect's forms with the learned potential PET-MAD, 2 runs (263 atoms): 735 to 951 s each on 16 vCPUs (AMD EPYC).", "r²SCAN single point with a search for lower states in our DFT code (263 atoms): 173 s on 32 vCPUs (AMD EPYC).", "r²SCAN rough single points on the proposed forms in our DFT code, 8 runs (263 atoms): 100 to 311 s each on 16 vCPUs (AMD EPYC, AMD EPYC 9755, Intel Xeon).", "r²SCAN relaxation in our DFT code, 21 runs (263 atoms): 15 to 74 s each on one H100.", "relaxations with a learned potential, and not DFT, 3 runs (263 atoms): 8 to 18 s each on one shared H100.", "r²SCAN single point with a search for lower states in our DFT code (263 atoms): 21 s on one H100.", "HSE06 relaxation in our DFT code, 2 runs (263 to 526 atoms): 42 to 44 s each on one H200.", "HSE06 single point with a search for lower states in our DFT code (263 atoms): 1,211 s on 32 vCPUs (AMD EPYC).", "HSE06 relaxation in our DFT code, 3 runs (263 to 526 atoms): 25 to 87 s each on one H100.", "HSE06 single point with a search for lower states in our DFT code (263 atoms): 65 s on one H100.", "HISS single point with a search for lower states in our DFT code (263 atoms): 95 s on one H100.", "HISS single point with a search for lower states in our DFT code (263 atoms): 1,617 s on 32 vCPUs (AMD EPYC).", "TASK single point with a search for lower states in our DFT code (263 atoms): 19 s on one H100.", "TASK single point with a search for lower states in our DFT code (263 atoms): 174 s on 32 vCPUs (AMD EPYC)."]}